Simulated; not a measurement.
{"formula": "K2NaBiF6", "space_group": "P2_1/c", "property": "refractive index and optical absorption", "method": {"name": "r²SCAN by independent particles, moved to HSE06's gap, without excitons, local fields, phonons or spin–orbit coupling", "program": "dft", "known_error": "In our tests on 54 crystals with direct gaps over 1.2 eV, it missed the refractive index measured below the gap by 3% on average, while Abbe numbers were about a quarter too high, and absorption near the edge was often only half the measured."}, "notes": ["The onsets share the error of HSE06's gap. In our tests on 56 compounds of Tl, Pb or Bi, HSE06 without spin–orbit coupling missed the measured gap by 0.5 eV on average, and was usually too wide.", "Coordinates of k are in the reciprocal axes of the conventional cell.", "The remaining notes are on the crystal's structure and ground state.", "Without spin–orbit coupling, the gap in r²SCAN of a compound of Pb, Bi or Po can be far wider than the real one, as it is in PbTe and Bi₂Te₃.", "With spin–orbit coupling a gap in r²SCAN is usually too narrow, so it needn't be nearer the real one than the gap without."], "caution": "Some of these results are doubtful; see the notes after them.", "structure": {"cell": {"a": 6.162, "b": 6.329, "c": 10.635, "beta": 124.59}, "sites": [["K", "4e", 0.2325, 0.0501, 0.7478], ["Na", "2a", 0, 0, 0], ["Bi", "2d", 0.5, 0, 0.5], ["F", "4e", 0.159, 0.2041, 0.4522], ["F", "4e", 0.2449, 0.7111, 0.4474], ["F", "4e", 0.3461, 0.0354, 0.251]], "relaxed_in": "r²SCAN", "starting_structure": "a calculated one from the Alexandria database"}, "values": {"refractive_index_at_long_wavelengths": 1.52, "electronic_permittivity": 2.32, "refractive_index_at_589_nm": 1.54, "birefringence_at_long_wavelengths": 0.005, "birefringence_at_589_nm": 0.006, "abbe_number": 45, "onset_of_direct_absorption_at_1_per_μm_eV": 6.48, "onset_above_band_gap_eV": 0.04, "onset_of_direct_absorption_at_10_per_μm_eV": 6.54, "direct_absorption_at_589_nm_per_μm": 0, "efficiency_of_an_ideal_solar_cell_0.5_μm_thick_by_direct_absorption_percent": 0.0}, "ground_state": {"method": "r²SCAN", "program": "dft", "energy_above_hull_meV_per_atom": 26, "magnetic_order": "none"}, "notes_on_the_results": {"notes": ["Every transition is moved up by 0.91 eV, which makes the least direct gap 6.48 eV, as in HSE06. The band gap in HSE06 is 6.44 eV, and without phonons nothing is absorbed between the two.", "The transition across r²SCAN's least direct gap, at the zone-boundary point k = (0, 0.5, 0.5), is allowed: its Kane energy 2|p|²/m is 1.79 eV, as a mean over polarisations. Several states lie at each end, and the Kane energy is summed over those at one end.", "The polarisations' onsets lie close together: their spread, from where one reaches 1 per μm to where all do, is 0.04 eV.", "Up to 13 eV, the mean ε₂, smoothed by 0.1 eV, has peaks of 3.0 at 6.8 eV, 3.9 at 7.3 eV and 3.6 at 9.4 eV.", "Spin–orbit coupling, which is left out, narrows the least direct gap by 0.94 eV, and may move the onsets by as much."]}, "run_times": {"this_property": ["HSE06 single point with band energies, 2 runs (20 atoms, 18 k-points): 19 s (bands at 1 k-point) and 23 s (bands at 6 k-points) on 16 vCPUs (Intel Xeon).", "r²SCAN single point with independent-particle optics (20 atoms, 60 k-points, 158 bands, k·p interpolation between the k-points): 96 s on 4 vCPUs (Intel Xeon).", "r²SCAN single point with independent-particle optics (20 atoms, 60 k-points, 1 k-point for the optics, 46 empty bands): 38 s on 4 vCPUs (Intel Xeon).", "Together these used 20 vCPU-minutes."]}}